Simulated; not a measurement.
{"series": "Ions by the loss of X from MoHX, in the gas", "what_changes": "the ligand X", "about": "These values are gathered from the members' own records, and the series may have further members that aren't given here. A pair of members is compared in the methods that have both. The methods disagree on it if two put it in opposite orders, each by more than any stated margin, and it's otherwise too close to tell if one is within that margin. Signs are counted likewise. A percentage is null where the mean size is within the margin. Agreement between methods doesn't show that they're right.", "quantities": [{"quantity": "the threshold at 0 K of dissociative attachment, with the electron on what is lost, in eV", "methods_and_checks": ["A threshold is the least energy that an electron has to bring for the parts at rest, with no barrier or resonance calculated, and a negative one means that the step gives out energy. Single points in PySCF, in a triple-zeta basis with diffuse functions (quadruple zeta for CCSD(T)), on ωB97X-D3(BJ) structures, with a shared spin–orbit shift and, unless the value is vertical, zero-point energy. A member may never have been made. Each ion has the lowest form that any start reached. Other isomers weren't searched for, and may lie lower. Thresholds of attachment aren't checked against measurements."], "members": [{"member": "e⁻ + MoCpH → MoH + Cp⁻ (X = Cp)", "note": "The quintet of MoCpH lies too close to its triplet to be sure of its spin.", "ωB97M-V": 1.35, "PBE0-D3(BJ)": 1.21, "r²SCAN-D4": 1.09, "B2GP-PLYP-D3(BJ)": 1.51, "CCSD(T)": 1.43}, {"member": "e⁻ + Mo(iPrCp)H → MoH + iPrCp⁻ (X = iPrCp, isopropylcyclopentadienyl)", "note": "The quintet of Mo(iPrCp)H lies too close to its triplet to be sure of its spin.", "ωB97M-V": 1.41, "PBE0-D3(BJ)": 1.29, "r²SCAN-D4": 1.14, "B2GP-PLYP-D3(BJ)": 1.61}, {"member": "e⁻ + MoH2 → MoH + H⁻ (X = H)", "ωB97M-V": 1.68, "PBE0-D3(BJ)": 1.72, "r²SCAN-D4": 1.69, "B2GP-PLYP-D3(BJ)": 1.84, "CCSD(T)": 1.66}, {"member": "e⁻ + MoHF → MoH + F⁻ (X = F)", "ωB97M-V": 1.76, "PBE0-D3(BJ)": 1.67, "r²SCAN-D4": 1.77, "B2GP-PLYP-D3(BJ)": 1.69, "CCSD(T)": 1.67}, {"member": "e⁻ + MoHCl → MoH + Cl⁻ (X = Cl)", "ωB97M-V": 0.37, "PBE0-D3(BJ)": 0.33, "r²SCAN-D4": 0.34, "B2GP-PLYP-D3(BJ)": 0.41, "CCSD(T)": 0.33}], "agreement": {"margin": 0.05, "all methods": {"on_each_member's_sign": {"agree": 5, "disagree": 0}, "on_each_pair's_order": {"agree": 8, "disagree": 1, "too_close_to_tell": 1}}, "PBE0-D3(BJ) against ωB97M-V": {"on_each_member's_sign": {"agree": 5, "disagree": 0}, "on_each_pair's_order": {"agree": 9, "disagree": 0, "too_close_to_tell": 1}, "mean_difference": -0.07, "mean_absolute_difference_as_percent_of_the_mean_size": 6.5, "mean_absolute_difference_in_changes_between_members_as_percent_of_their_mean_size": 14.1}, "r²SCAN-D4 against ωB97M-V": {"on_each_member's_sign": {"agree": 5, "disagree": 0}, "on_each_pair's_order": {"agree": 9, "disagree": 0, "too_close_to_tell": 1}, "mean_difference": -0.108, "mean_absolute_difference_as_percent_of_the_mean_size": 8.8, "mean_absolute_difference_in_changes_between_members_as_percent_of_their_mean_size": 26.7}, "B2GP-PLYP-D3(BJ) against ωB97M-V": {"on_each_member's_sign": {"agree": 5, "disagree": 0}, "on_each_pair's_order": {"agree": 9, "disagree": 1}, "mean_difference": 0.098, "mean_absolute_difference_as_percent_of_the_mean_size": 9.6, "mean_absolute_difference_in_changes_between_members_as_percent_of_their_mean_size": 21.2}, "CCSD(T) against ωB97M-V": {"on_each_member's_sign": {"agree": 4, "disagree": 0}, "on_each_pair's_order": {"agree": 5, "disagree": 0, "too_close_to_tell": 1}, "mean_difference": -0.0175, "mean_absolute_difference_as_percent_of_the_mean_size": 4.5, "mean_absolute_difference_in_changes_between_members_as_percent_of_their_mean_size": 11.8}}}, {"quantity": "the threshold at 0 K of dissociative ionisation, in eV", "methods_and_checks": ["A threshold is the least energy that an electron has to bring for the parts at rest, with no barrier or resonance calculated, and a negative one means that the step gives out energy. Single points in PySCF, in a triple-zeta basis with diffuse functions (quadruple zeta for CCSD(T)), on ωB97X-D3(BJ) structures, with a shared spin–orbit shift and, unless the value is vertical, zero-point energy. A member may never have been made. Each ion has the lowest form that any start reached. Other isomers weren't searched for, and may lie lower. The check that follows covers only the members that are marked as within it. On 16 measured thresholds of dissociative ionisation (of halomethanes, three hydrides and three carbonyls), ωB97M-V is off by a mean of 0.25 eV (2.1%), which passes the limit of 3% that was set beforehand, as do its trends."], "members": [{"member": "e⁻ + MoCpH → MoH⁺ + Cp + 2 e⁻ (X = Cp)", "note": "CCSD(T) is unsure, since its triples move it by 0.64 eV for this value. The quintet of MoCpH lies too close to its triplet to be sure of its spin.", "ωB97M-V": 10.61, "PBE0-D3(BJ)": 10.65, "r²SCAN-D4": 10.69, "B2GP-PLYP-D3(BJ)": 10.9, "CCSD(T)": 10.89}, {"member": "e⁻ + Mo(iPrCp)H → MoH⁺ + iPrCp + 2 e⁻ (X = iPrCp, isopropylcyclopentadienyl)", "note": "The quintet of Mo(iPrCp)H lies too close to its triplet to be sure of its spin.", "ωB97M-V": 10.6, "PBE0-D3(BJ)": 10.65, "r²SCAN-D4": 10.67, "B2GP-PLYP-D3(BJ)": 10.93}, {"member": "e⁻ + MoH2 → MoH⁺ + H + 2 e⁻ (X = H)", "ωB97M-V": 9.92, "PBE0-D3(BJ)": 10.02, "r²SCAN-D4": 10.29, "B2GP-PLYP-D3(BJ)": 9.9, "CCSD(T)": 10.03}, {"member": "e⁻ + MoHF → MoH⁺ + F + 2 e⁻ (X = F)", "ωB97M-V": 12.57, "PBE0-D3(BJ)": 12.6, "r²SCAN-D4": 12.97, "B2GP-PLYP-D3(BJ)": 12.6, "CCSD(T)": 12.66}, {"member": "e⁻ + MoHCl → MoH⁺ + Cl + 2 e⁻ (X = Cl)", "ωB97M-V": 11.44, "PBE0-D3(BJ)": 11.56, "r²SCAN-D4": 11.82, "B2GP-PLYP-D3(BJ)": 11.48, "CCSD(T)": 11.5}], "agreement": {"margin": 0.05, "all methods": {"on_each_member's_sign": {"agree": 5, "disagree": 0}, "on_each_pair's_order": {"agree": 9, "disagree": 0, "too_close_to_tell": 1}}, "PBE0-D3(BJ) against ωB97M-V": {"on_each_member's_sign": {"agree": 5, "disagree": 0}, "on_each_pair's_order": {"agree": 9, "disagree": 0, "too_close_to_tell": 1}, "mean_difference": 0.068, "mean_absolute_difference_as_percent_of_the_mean_size": 0.6, "mean_absolute_difference_in_changes_between_members_as_percent_of_their_mean_size": 3.9}, "r²SCAN-D4 against ωB97M-V": {"on_each_member's_sign": {"agree": 5, "disagree": 0}, "on_each_pair's_order": {"agree": 9, "disagree": 0, "too_close_to_tell": 1}, "mean_difference": 0.26, "mean_absolute_difference_as_percent_of_the_mean_size": 2.4, "mean_absolute_difference_in_changes_between_members_as_percent_of_their_mean_size": 15.6}, "B2GP-PLYP-D3(BJ) against ωB97M-V": {"on_each_member's_sign": {"agree": 5, "disagree": 0}, "on_each_pair's_order": {"agree": 9, "disagree": 0, "too_close_to_tell": 1}, "mean_difference": 0.134, "mean_absolute_difference_as_percent_of_the_mean_size": 1.3, "mean_absolute_difference_in_changes_between_members_as_percent_of_their_mean_size": 15.6}, "CCSD(T) against ωB97M-V": {"on_each_member's_sign": {"agree": 4, "disagree": 0}, "on_each_pair's_order": {"agree": 6, "disagree": 0}, "mean_difference": 0.135, "mean_absolute_difference_as_percent_of_the_mean_size": 1.2, "mean_absolute_difference_in_changes_between_members_as_percent_of_their_mean_size": 7.7}}}, {"quantity": "the threshold at 0 K of dissociative attachment, with the electron on what remains, in eV", "methods_and_checks": ["A threshold is the least energy that an electron has to bring for the parts at rest, with no barrier or resonance calculated, and a negative one means that the step gives out energy. Single points in PySCF, in a triple-zeta basis with diffuse functions (quadruple zeta for CCSD(T)), on ωB97X-D3(BJ) structures, with a shared spin–orbit shift and, unless the value is vertical, zero-point energy. A member may never have been made. Each ion has the lowest form that any start reached. Other isomers weren't searched for, and may lie lower. Thresholds of attachment aren't checked against measurements."], "members": [{"member": "e⁻ + MoCpH → MoH⁻ + Cp (X = Cp)", "note": "The methods disagree on the spin of MoH⁻: the septet is lower in PBE0-D3(BJ) and r²SCAN-D4, by up to 0.05 eV. The relaxed MoH⁻ is taken as the quintet in every method. The quintet of MoCpH lies too close to its triplet to be sure of its spin. Its own record has more doubts.", "ωB97M-V": 2.6, "PBE0-D3(BJ)": 2.59, "r²SCAN-D4": 2.42, "B2GP-PLYP-D3(BJ)": 2.93, "CCSD(T)": 2.67}, {"member": "e⁻ + Mo(iPrCp)H → MoH⁻ + iPrCp (X = iPrCp, isopropylcyclopentadienyl)", "note": "The methods disagree on the spin of MoH⁻: the septet is lower in PBE0-D3(BJ) and r²SCAN-D4, by up to 0.05 eV. The relaxed MoH⁻ is taken as the quintet in every method. The quintet of Mo(iPrCp)H lies too close to its triplet to be sure of its spin. Its own record has more doubts.", "ωB97M-V": 2.59, "PBE0-D3(BJ)": 2.58, "r²SCAN-D4": 2.4, "B2GP-PLYP-D3(BJ)": 2.96}, {"member": "e⁻ + MoH2 → MoH⁻ + H (X = H)", "note": "The methods disagree on the spin of MoH⁻: the septet is lower in PBE0-D3(BJ) and r²SCAN-D4, by up to 0.05 eV. The relaxed MoH⁻ is taken as the quintet in every method. In the reference determinant of CCSD(T), MoH⁻ is a mixture of spins (⟨S²⟩ is 6.57, against 6.00 for a pure quintet), which makes CCSD(T) and B2GP-PLYP-D3(BJ) less sure.", "ωB97M-V": 1.91, "PBE0-D3(BJ)": 1.95, "r²SCAN-D4": 2.01, "B2GP-PLYP-D3(BJ)": 1.93, "CCSD(T)": 1.81}, {"member": "e⁻ + MoHF → MoH⁻ + F (X = F)", "note": "The methods disagree on the spin of MoH⁻: the septet is lower in PBE0-D3(BJ) and r²SCAN-D4, by up to 0.05 eV. The relaxed MoH⁻ is taken as the quintet in every method. In the reference determinant of CCSD(T), MoH⁻ is a mixture of spins (⟨S²⟩ is 6.57, against 6.00 for a pure quintet), which makes CCSD(T) and B2GP-PLYP-D3(BJ) less sure.", "ωB97M-V": 4.56, "PBE0-D3(BJ)": 4.53, "r²SCAN-D4": 4.69, "B2GP-PLYP-D3(BJ)": 4.63, "CCSD(T)": 4.44}, {"member": "e⁻ + MoHCl → MoH⁻ + Cl (X = Cl)", "note": "The methods disagree on the spin of MoH⁻: the septet is lower in PBE0-D3(BJ) and r²SCAN-D4, by up to 0.05 eV. The relaxed MoH⁻ is taken as the quintet in every method. In the reference determinant of CCSD(T), MoH⁻ is a mixture of spins (⟨S²⟩ is 6.57, against 6.00 for a pure quintet), which makes CCSD(T) and B2GP-PLYP-D3(BJ) less sure.", "ωB97M-V": 3.43, "PBE0-D3(BJ)": 3.5, "r²SCAN-D4": 3.55, "B2GP-PLYP-D3(BJ)": 3.51, "CCSD(T)": 3.28}], "agreement": {"margin": 0.05, "all methods": {"on_each_member's_sign": {"agree": 5, "disagree": 0}, "on_each_pair's_order": {"agree": 9, "disagree": 0, "too_close_to_tell": 1}}, "PBE0-D3(BJ) against ωB97M-V": {"on_each_member's_sign": {"agree": 5, "disagree": 0}, "on_each_pair's_order": {"agree": 9, "disagree": 0, "too_close_to_tell": 1}, "mean_difference": 0.012, "mean_absolute_difference_as_percent_of_the_mean_size": 1.1, "mean_absolute_difference_in_changes_between_members_as_percent_of_their_mean_size": 4.1}, "r²SCAN-D4 against ωB97M-V": {"on_each_member's_sign": {"agree": 5, "disagree": 0}, "on_each_pair's_order": {"agree": 9, "disagree": 0, "too_close_to_tell": 1}, "mean_difference": -0.004, "mean_absolute_difference_as_percent_of_the_mean_size": 4.8, "mean_absolute_difference_in_changes_between_members_as_percent_of_their_mean_size": 15.3}, "B2GP-PLYP-D3(BJ) against ωB97M-V": {"on_each_member's_sign": {"agree": 5, "disagree": 0}, "on_each_pair's_order": {"agree": 9, "disagree": 0, "too_close_to_tell": 1}, "mean_difference": 0.174, "mean_absolute_difference_as_percent_of_the_mean_size": 5.8, "mean_absolute_difference_in_changes_between_members_as_percent_of_their_mean_size": 15.6}, "CCSD(T) against ωB97M-V": {"on_each_member's_sign": {"agree": 4, "disagree": 0}, "on_each_pair's_order": {"agree": 6, "disagree": 0}, "mean_difference": -0.075, "mean_absolute_difference_as_percent_of_the_mean_size": 3.5, "mean_absolute_difference_in_changes_between_members_as_percent_of_their_mean_size": 7.7}}}]}